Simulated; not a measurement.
{"material": "monolayer h-BN on Ta₂Se", "family": "monolayer boron nitride on conductors", "design": {"channel": "h-BN", "contact": "Ta2Se", "face": null}, "system": "monolayer h-BN on Ta₂Se", "channel": "h-BN", "contact": "Ta₂Se", "contact_structure": "tetragonal", "contact_face": "(001)", "method": "One unstrained sheet on a slab of the contact, relaxed in r²SCAN+rVV10 by our DFT code, with 0.1 eV of Gaussian smearing, from a structure that the learned potential PET-MAD had chosen and relaxed. The free sheet's HSE06 band edges, with spin–orbit shifts from r²SCAN in VASP, are placed by the electrostatic potential at the sheet's innermost atoms. The values are the cells' weighted mean.", "check_against_measurements": {"summary": "Against published spectra on nine clean conductors (graphite, and faces of Cu, Ni, Pt, Ir, Rh and Ru, such as those of Fernandez et al.), the hole barriers were all too low, by 0.49 eV on average. The change from one contact to another was 0.40 eV off (root mean square), against 0.93 for predicting no change, or 0.39 against 0.52 without Ni. Rh counts at the upper of its two bands, and Ru at an upper band that was read by eye from a figure of Brugger et al. (2008). With the value that they state, the change is 1.14 eV off, against 1.44. A tenth measured contact gave no result. The other properties, the metallic compounds and the layered conductors but graphite weren't compared. These figures are from single relaxations, with no second start close to the contact.", "properties": {"hole barrier": {"bar": "missed, with an error in a change of 1.14 eV if Ru counts at its source's own value, against a bar of 0.40 and 1.44 for predicting no change, though the least resolved change rests on the 0.40 eV that its upper band gives", "least_change_taken_as_resolved": "0.4 eV"}}}, "known_limit": "A grown sheet's large moiré, with its tightly and loosely bound regions, isn't represented. Free h-BN's calculated conduction edge lies at Γ and near the vacuum level, so it is probably a diffuse state outside the sheet, which a contact would move. It was shifted rigidly all the same. The barrier to the sheet's own band at K is about 0.5 eV higher.", "limits": "This is an ideal, clean and static contact to an undoped sheet, unlike a metal that is evaporated straight onto one. The free sheet's edges are moved rigidly, which leaves out the contact's screening of the gap and the mixing of their states. Barriers read from transistors can be far lower. Only pure Fe, Co and Ni have spin, and no charge density wave is looked for, though a contact's free top layer can relax into one. The sheet can shift one thin slab's work function by up to about 0.3 eV.", "definitions": "The electron barrier is the sheet's conduction edge less the Fermi level, and the hole barrier the Fermi level less its valence edge. The spacing is between the two facing planes of atoms. The work of separation parts the two without letting either relax.", "free_sheet": {"structure": "honeycomb", "lattice_A": [2.499, 2.499], "ionisation_energy_eV": 6.576, "electron_affinity_eV": 0.955}, "values": {"electron_barrier_eV": 2.645, "hole_barrier_eV": 2.975, "work_function_of_slab_underside_eV": 3.761, "vacuum_level_change_on_adding_sheet_eV": -0.113, "rigid_work_of_separation_J_per_m2": 0.309, "spacing_between_outer_planes_A": 3.371}, "cells": [{"contact_thickness": "1 layer", "contact_strains": [0.0203, -0.0183], "area_A2": 113.61, "weight": 1, "values": {"electron_barrier_eV": 2.645, "hole_barrier_eV": 2.975, "work_function_of_slab_underside_eV": 3.761, "vacuum_level_change_on_adding_sheet_eV": -0.113, "rigid_work_of_separation_J_per_m2": 0.309, "spacing_between_outer_planes_A": 3.371}, "largest_force_eV_per_A": 0.012, "structure_from_learned_potential": {"cell_A": [[-1.25, 6.494, 0.0], [-16.246, -6.494, 0.0], [0.0, 0.0, 24.426]], "symbols": ["B", "N", "B", "N", "B", "N", "B", "N", "B", "N", "B", "N", "B", "N", "B", "N", "B", "N", "B", "N", "B", "N", "B", "N", "B", "N", "B", "N", "B", "N", "B", "N", "B", "N", "B", "N", "B", "N", "B", "N", "B", "N", "Se", "Se", "Se", "Se", "Se", "Se", "Se", "Se", "Se", "Se", "Ta", "Ta", "Ta", "Ta", "Ta", "Ta", "Ta", "Ta", "Ta", "Ta", "Ta", "Ta", "Ta", "Ta", "Ta", "Ta", "Ta", "Ta", "Ta", "Ta", "Ta", "Ta", "Ta", "Ta", "Ta", "Ta", "Ta", "Ta", "Ta", "Ta", "Ta", "Ta", "Ta", "Ta", "Ta", "Ta", "Ta", "Ta", "Ta", "Ta", "Se", "Se", "Se", "Se", "Se", "Se", "Se", "Se", "Se", "Se"], "positions_A": [[-16.686, 1.005, 17.396], [-16.685, 2.448, 17.38], [-17.935, 3.169, 17.387], [-17.936, 4.614, 17.384], [-14.185, 1.005, 17.381], [-14.186, 2.448, 17.375], [-15.435, 3.17, 17.381], [-15.436, 4.614, 17.392], [-16.686, 5.335, 17.387], [-16.686, 6.778, 17.388], [-12.936, 3.169, 17.379], [-12.936, 4.612, 17.385], [-14.186, 5.334, 17.387], [-14.184, 6.777, 17.383], [-10.436, 3.167, 17.392], [-10.435, 4.61, 17.403], [-11.685, 5.332, 17.39], [-11.685, 6.774, 17.386], [-12.935, 7.496, 17.379], [-12.935, 8.94, 17.378], [-7.936, 3.165, 17.405], [-7.936, 4.608, 17.413], [-9.186, 5.329, 17.396], [-9.185, 6.773, 17.378], [-10.435, 7.495, 17.384], [-10.435, 8.938, 17.388], [-6.686, 5.329, 17.389], [-6.686, 6.773, 17.373], [-7.936, 7.494, 17.389], [-7.936, 8.937, 17.412], [-4.187, 5.331, 17.389], [-4.188, 6.775, 17.406], [-5.437, 7.496, 17.402], [-5.437, 8.939, 17.426], [-6.687, 9.659, 17.407], [-6.687, 11.102, 17.388], [-1.689, 5.334, 17.391], [-1.69, 6.777, 17.419], [-2.939, 7.498, 17.408], [-2.939, 8.94, 17.398], [-4.188, 9.66, 17.398], [-4.188, 11.104, 17.373], [0.007, 0.002, 14.2], [-3.371, -0.645, 14.199], [-6.747, -1.292, 14.197], [-10.124, -1.946, 14.2], [-13.496, -2.595, 14.198], [-0.622, 3.25, 14.196], [-3.993, 2.603, 14.2], [-7.372, 1.952, 14.196], [-10.748, 1.303, 14.196], [-14.12, 0.652, 14.196], [-15.494, -1.297, 12.978], [-2.621, 4.55, 12.978], [-5.998, 3.9, 12.98], [-8.122, -3.24, 12.98], [-11.499, -3.895, 12.979], [-14.87, -4.543, 12.978], [-1.996, 1.301, 12.98], [-5.37, 0.655, 12.978], [-8.751, 0.001, 12.979], [-12.121, -0.646, 12.98], [0.001, -0.001, 11.351], [-3.373, -0.65, 11.352], [-6.748, -1.298, 11.352], [-10.123, -1.949, 11.352], [-13.495, -2.598, 11.351], [-0.624, 3.246, 11.351], [-3.998, 2.598, 11.352], [-7.373, 1.947, 11.352], [-10.747, 1.299, 11.351], [-14.121, 0.648, 11.351], [-15.496, -1.299, 9.824], [-2.624, 4.546, 9.824], [-5.999, 3.896, 9.824], [-8.123, -3.247, 9.824], [-11.497, -3.896, 9.824], [-14.872, -4.546, 9.824], [-2.0, 1.299, 9.824], [-5.374, 0.649, 9.824], [-8.748, 0.0, 9.824], [-12.122, -0.649, 9.824], [0.0, 0.0, 8.21], [-3.374, -0.649, 8.21], [-6.748, -1.299, 8.21], [-10.123, -1.948, 8.21], [-13.497, -2.598, 8.21], [-0.625, 3.247, 8.21], [-3.999, 2.598, 8.21], [-7.373, 1.948, 8.21], [-10.748, 1.299, 8.21], [-14.122, 0.649, 8.21], [-15.496, -1.299, 7.0], [-2.624, 4.546, 7.0], [-5.999, 3.896, 7.0], [-8.123, -3.247, 7.0], [-11.497, -3.896, 7.0], [-14.872, -4.546, 7.0], [-2.0, 1.299, 7.0], [-5.374, 0.649, 7.0], [-8.748, 0.0, 7.0], [-12.122, -0.649, 7.0]]}, "structure_after_dft": {"cell_A": [[-1.25, 6.494, 0.0], [-16.246, -6.494, 0.0], [0.0, 0.0, 24.426]], "symbols": ["B", "N", "B", "N", "B", "N", "B", "N", "B", "N", "B", "N", "B", "N", "B", "N", "B", "N", "B", "N", "B", "N", "B", "N", "B", "N", "B", "N", "B", "N", "B", "N", "B", "N", "B", "N", "B", "N", "B", "N", "B", "N", "Se", "Se", "Se", "Se", "Se", "Se", "Se", "Se", "Se", "Se", "Ta", "Ta", "Ta", "Ta", "Ta", "Ta", "Ta", "Ta", "Ta", "Ta", "Ta", "Ta", "Ta", "Ta", "Ta", "Ta", "Ta", "Ta", "Ta", "Ta", "Ta", "Ta", "Ta", "Ta", "Ta", "Ta", "Ta", "Ta", "Ta", "Ta", "Ta", "Ta", "Ta", "Ta", "Ta", "Ta", "Ta", "Ta", "Ta", "Ta", "Se", "Se", "Se", "Se", "Se", "Se", "Se", "Se", "Se", "Se"], "positions_A": [[-16.685, 1.001, 17.491], [-16.685, 2.444, 17.477], [-17.935, 3.166, 17.489], [-17.935, 4.609, 17.492], [-14.185, 1.001, 17.467], [-14.185, 2.444, 17.464], [-15.435, 3.166, 17.469], [-15.435, 4.609, 17.478], [-16.685, 5.331, 17.481], [-16.685, 6.774, 17.481], [-12.935, 3.165, 17.46], [-12.935, 4.608, 17.465], [-14.185, 5.33, 17.468], [-14.184, 6.773, 17.469], [-10.435, 3.165, 17.476], [-10.434, 4.607, 17.494], [-11.685, 5.329, 17.477], [-11.685, 6.772, 17.48], [-12.935, 7.494, 17.467], [-12.935, 8.937, 17.463], [-7.935, 3.164, 17.509], [-7.936, 4.606, 17.524], [-9.185, 5.328, 17.5], [-9.185, 6.772, 17.488], [-10.435, 7.493, 17.479], [-10.435, 8.936, 17.481], [-6.686, 5.328, 17.512], [-6.686, 6.772, 17.503], [-7.936, 7.494, 17.502], [-7.935, 8.936, 17.524], [-4.187, 5.33, 17.51], [-4.187, 6.773, 17.524], [-5.436, 7.494, 17.522], [-5.437, 8.937, 17.541], [-6.686, 9.658, 17.526], [-6.686, 11.101, 17.514], [-1.688, 5.331, 17.502], [-1.688, 6.774, 17.521], [-2.938, 7.495, 17.517], [-2.938, 8.938, 17.509], [-4.188, 9.659, 17.514], [-4.188, 11.102, 17.5], [0.004, 0.0, 14.124], [-3.375, -0.646, 14.124], [-6.749, -1.296, 14.123], [-10.124, -1.945, 14.123], [-13.493, -2.597, 14.121], [-0.625, 3.25, 14.122], [-3.998, 2.6, 14.125], [-7.373, 1.951, 14.124], [-10.747, 1.301, 14.121], [-14.123, 0.652, 14.122], [-15.494, -1.296, 12.9], [-2.624, 4.548, 12.902], [-5.998, 3.899, 12.902], [-8.123, -3.243, 12.901], [-11.496, -3.893, 12.9], [-14.871, -4.544, 12.9], [-1.998, 1.301, 12.901], [-5.374, 0.653, 12.902], [-8.748, 0.003, 12.9], [-12.123, -0.647, 12.9], [0.0, -0.0, 11.285], [-3.374, -0.648, 11.284], [-6.748, -1.298, 11.284], [-10.122, -1.947, 11.284], [-13.497, -2.597, 11.284], [-0.625, 3.248, 11.284], [-3.999, 2.598, 11.286], [-7.373, 1.949, 11.285], [-10.747, 1.3, 11.283], [-14.121, 0.65, 11.284], [-15.496, -1.299, 9.76], [-2.624, 4.546, 9.76], [-5.999, 3.896, 9.76], [-8.123, -3.247, 9.76], [-11.497, -3.896, 9.76], [-14.872, -4.546, 9.76], [-2.0, 1.299, 9.76], [-5.374, 0.649, 9.76], [-8.748, 0.0, 9.76], [-12.122, -0.649, 9.76], [0.0, 0.0, 8.145], [-3.374, -0.649, 8.145], [-6.748, -1.299, 8.145], [-10.123, -1.948, 8.145], [-13.497, -2.598, 8.145], [-0.625, 3.247, 8.145], [-3.999, 2.598, 8.145], [-7.373, 1.948, 8.145], [-10.748, 1.299, 8.145], [-14.122, 0.649, 8.145], [-15.496, -1.299, 6.919], [-2.624, 4.546, 6.919], [-5.999, 3.896, 6.919], [-8.123, -3.247, 6.919], [-11.497, -3.896, 6.919], [-14.872, -4.546, 6.919], [-2.0, 1.299, 6.919], [-5.374, 0.649, 6.919], [-8.748, 0.0, 6.919], [-12.122, -0.649, 6.919]]}}], "run_times": ["starting structure from the learned potential PET-MAD (102 atoms): 38 s on 16 vCPUs (AMD EPYC).", "r²SCAN+rVV10 relaxation in our DFT code (102 atoms): 215 s on 60 vCPUs (AMD EPYC).", "r²SCAN+rVV10 single point in our DFT code (102 atoms): 93 s on 60 vCPUs (AMD EPYC).", "r²SCAN+rVV10 single points on the whole and its two parts in our DFT code (102 atoms): 233 s on 60 vCPUs (AMD EPYC)."]}